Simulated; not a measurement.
{"what": "The passage of one O atom through graphene with a six-atom hole (one ring) whose 6 rim atoms each carry one H.", "series": ["Non-metal atoms through graphene with a six-atom hole (one ring) whose 6 rim atoms each carry one H (the atom changes)", "O atoms through openings in graphene (the opening changes)", "O atoms through sheets with a six-atom hole (one ring) whose 6 rim atoms each carry one H (the sheet changes)"], "method": "Plane-wave PAW DFT in VASP 6.6.1, with Gaussian smearing of 0.05 eV, and a correction of the energy for the cell's dipole. Structures, and every value that names no other method, are from r²SCAN+rVV10 on a shifted 2×2 k-mesh, at its own lattice constant. Structures, paths and vibrations are on quicker settings (450 eV, coarser grids and softer datasets), and the values under energies are single points at 500 eV. At each minimum and top the next lower total moment was tried too. So was the next higher, if the free guest and the empty sheet have that much, if moments were opposed, or if the gap for turning a spin was under 1.2 eV. Where a low-lying state had two or more unpaired electrons on separate atoms, one start with those opposed was tried as well. The values of HSE06+D3(BJ), rev-vdW-DF2, RPBE+D3(0) are single points at those structures, from r²SCAN+rVV10's lowest spin state and any of another total within 0.4 eV, and not their own minima or saddles. D3 is added by the library dftd3, with no three-body term. Each value under energies includes the change that r²SCAN+rVV10 gave on a shifted 4×4 k-mesh. The periodic cell is neutral, with one guest, and the sheet free-standing, with no substrate or field. Spin is collinear, with no spin–orbit coupling. Energies are static, with no zero-point or thermal terms, except where they say so.", "search": "The learned potential PET-MAD-S 1.6 proposed the structures: it dropped the atom on up to ten spots of each face (or of one, where they're alike) and put it at 16 random places in the sheet, all within 3.4 Å of the defect's middle, and relaxed 2 ways through, of which 1 had its minima relaxed in DFT. The minima and tops given here were then relaxed in r²SCAN+rVV10, with every atom free and the cell fixed, by our own optimiser. A hop's images were roughly relaxed across it, each with a spring to its proposed place, and its saddle was then converged with no spring. A saddle's order was tested only in the guest's own vibrations. The atom was also dropped into the widest channel in r²SCAN+rVV10 itself, and straight over the potential's best landing if that lay within the sheet and no other drop had reached it. The potential disfavours an unbonded atom, so DFT also followed the way straight through the widest channel. The path is the lowest over all those hops, which may be joined through copies by symmetry. Hops that looked far lower than the highest weren't climbed. No path was tried on which the atom stays behind in place of one of the sheet's, or carries one away, so a lower route may exist.", "lab_check": "This kind missed its only measured barrier: r²SCAN+rVV10 gives 4.2 eV for H through flat graphene, four times the 1.0 eV that one lab infers for it (Sun et al., arXiv:1912.09220), perhaps of another process. H's binding to graphene is within 3% of a value inferred from its lifetime on graphite, and Si's bond in graphene's vacancy within 4% of its imaged length. Six of seven observed sites or moments are right. The exception is H on h-BN, which is seen on B in a thin film, and here rests unbonded. Nothing is checked for the chalcogenides, or for a barrier at a defect.", "known_errors": "The search can miss a lower path or minimum. Two random cases that were searched again, harder and from another seed, gave the same within 1 meV, which is too few to say how often. The cell's size is still untested for atoms. The other functionals are at the main one's lattice constant, so part of their spread is strain. In graphene and h-BN, RPBE gains about 0.8 eV for each Å by which the sheet's bonds lengthen in all, which can be most of a low barrier, and rev-vdW-DF2 a third of that. ", "definitions": "A minimum counts if the guest has pulled none of the sheet's atoms from its place and lies within 4.2 Å of the defect's axis, or else only where no other was found. A landing is the lowest such one that an atom dropped from that side relaxed into, which can lie within the sheet, or any lower one on the paths at over 0.5 Å from the middle on that side, if the way from there has the same top. A barrier is the path's top over that landing, so it leaves out the energy to get away again afterwards. The binding energy is the free atom's and the empty sheet's, less that of the deepest minimum that counts, which needn't lie on the path. A height is over the sheet's middle plane, as that lies about the atom. ", "empty_sheet": {"cell": "C66H6", "lattice_constant_A": 2.456, "faces_are_alike": true, "widest_straight_channel_radius_to_the_nuclei_A": 1.81, "buckling_A": 0.01, "cell_moment_muB": 0, "about": "It was relaxed from the lowest form that an earlier search, in our DFT code, had found from starts near the plain cut. One whose atoms have hopped to other sites could be lower.", "largest_move_as_the_opening_relaxed_A": 0.12}, "free_atom_moment_muB": {"r²SCAN+rVV10": 2.0, "HSE06+D3(BJ)": 2.0, "rev-vdW-DF2": 2.0, "RPBE+D3(0)": 2.0}, "outcome": "There is no barrier to give, as no path gave a reliable top.", "energies": {"binding_energy_eV": {"r²SCAN+rVV10": 2.61, "HSE06+D3(BJ)": 2.46, "rev-vdW-DF2": 2.98, "RPBE+D3(0)": 2.67}, "deepest_minimum_over_half_a_molecule_of_O₂_eV": {"r²SCAN+rVV10": 0.19, "HSE06+D3(BJ)": 0.22, "rev-vdW-DF2": 0.08, "RPBE+D3(0)": 0.22}, "deepest_minimum_over_an_adatom_on_the_perfect_sheet_eV": {"r²SCAN+rVV10": -0.82, "HSE06+D3(BJ)": -0.86, "rev-vdW-DF2": -0.8, "RPBE+D3(0)": -0.85}}, "agreement": {"binding_energy": "The 4 functionals span 0.52 eV (20% of r²SCAN+rVV10's value), and agree on the sign."}, "landing_from_above": {"height_A": 1.43, "nearest_neighbours_A": {"C": [1.44, 1.47]}, "moment_in_the_guest's_paw_sphere_muB": 0.0, "guest_bader_charge_e": -0.87, "largest_move_of_a_sheet_atom_A": 0.55, "cell_moment_muB": 0}, "held_in_the_widest_channel": {"about": "In r²SCAN+rVV10 on the quicker settings, with the atom held at the height at which that is narrowest, and all else roughly relaxed on a spring. It needn't be a minimum or a saddle.", "over_the_free_atom_eV": -0.57}, "lower_minimum_with_an_atom_of_the_sheet_out_of_its_place": {"under_the_deepest_that_counts_on_the_quicker_settings_eV": 1.65, "height_A": 0.87, "from_the_axis_A": 1.71, "nearest_neighbours_A": {"H": [0.97], "C": [1.37]}, "sheet_bonds_opened": ["C–H from 1.08 to 1.91 Å"]}, "structures": {"about": "Cartesian positions in Å, from r²SCAN+rVV10, of the guest and then of 24 of the sheet's atoms about its way.", "cell": [[14.737, 0.0, 0.0], [-7.368, 12.762, 0.0], [0.0, 0.0, 14.0]], "empty": ["C -1.22 3.56 0.00", "C 0.00 2.89 0.00", "C 2.50 -1.45 0.00", "C 2.50 1.45 0.00", "C -4.91 -2.84 0.00", "C -3.69 -3.55 0.00", "C -4.92 -1.42 0.00", "C -4.92 1.42 0.00", "C -3.69 0.72 0.00", "C -1.23 -4.97 0.00", "C -2.47 -2.83 0.00", "C -1.22 -3.56 0.00", "C -3.69 -0.72 0.00", "C -2.50 -1.45 0.00", "C -2.50 1.45 0.00", "C -2.47 2.83 0.00", "C 0.00 -2.89 0.00", "C 1.22 -3.56 0.00", "H -1.57 -0.91 0.00", "H -1.57 0.91 0.00", "H 0.00 1.81 0.00", "H 1.57 0.91 0.00", "H 1.57 -0.91 0.00", "H 0.00 -1.81 0.00"], "landing_from_above": ["O -3.02 -1.06 1.80", "C -1.22 3.56 0.03", "C 0.00 2.89 -0.02", "C 2.50 -1.45 -0.20", "C 2.50 1.45 -0.18", "C -4.92 -2.83 0.22", "C -3.67 -3.55 0.20", "C -4.95 -1.43 0.29", "C -4.92 1.43 0.10", "C -3.70 0.76 0.29", "C -1.23 -4.98 -0.04", "C -2.45 -2.88 0.25", "C -1.22 -3.57 0.08", "C -3.71 -0.69 0.55", "C -2.44 -1.46 0.54", "C -2.52 1.47 0.31", "C -2.47 2.85 0.10", "C 0.01 -2.90 0.07", "C 1.21 -3.55 -0.08", "H -1.55 -0.90 0.28", "H -1.60 0.94 0.53", "H -0.01 1.81 -0.04", "H 1.57 0.91 -0.20", "H 1.57 -0.92 -0.28", "H 0.02 -1.83 0.21"]}, "run_times": ["r²SCAN+rVV10 relaxations of the perfect sheet's unit in VASP, at eight lattice constants (2 atoms): 292 s on 8 vCPUs (AMD EPYC).", "r²SCAN+rVV10 relaxation in VASP, with any trials of other spin states, 8 runs (72 to 73 atoms): 612 to 24,283 s each on 16 vCPUs (AMD EPYC, Intel Xeon).", "a search for resting places and paths, by the learned potential PET-MAD-S 1.6 (73 atoms): 1,079 s on 8 vCPUs (Intel Xeon).", "r²SCAN+rVV10 relaxation of one image across its path, in VASP, 102 runs (73 atoms): 887 to 16,476 s each on 16 vCPUs (AMD EPYC, Intel Xeon).", "r²SCAN+rVV10 search for a saddle in VASP, which didn't settle, 5 runs (73 atoms): 12,694 to 25,642 s each on 16 vCPUs (AMD EPYC, Intel Xeon).", "r²SCAN+rVV10 search for a saddle in VASP, with the guest's vibrations and any trials of other spin states there, 3 runs (73 atoms): 3,111 to 24,969 s each on 16 vCPUs (AMD EPYC, Intel Xeon).", "r²SCAN+rVV10 search for the lowest crossing of two spin states, in VASP (73 atoms): 18,286 s on 16 vCPUs (Intel Xeon).", "single points in VASP, with any trials of other spin states, by r²SCAN+rVV10, rev-vdW-DF2, RPBE+D3(0), 3 runs (72 to 73 atoms): 2,180 to 5,075 s each on 16 vCPUs (AMD EPYC, Intel Xeon).", "single points in VASP, with any trials of other spin states, by r²SCAN+rVV10, HSE06+D3(BJ), 3 runs (72 to 73 atoms): 1,112 to 2,051 s each on 32 vCPUs (AMD EPYC, Intel Xeon).", "single points in VASP, with any trials of other spin states, by r²SCAN+rVV10 (72 atoms): 471 s on 16 vCPUs (Intel Xeon).", "the guest's vibrations by finite differences, in r²SCAN+rVV10, in VASP (73 atoms): 642 s on 16 vCPUs (Intel Xeon).", "single points in VASP, with any trials of other spin states, by r²SCAN+rVV10, rev-vdW-DF2, RPBE+D3(0), 2 runs (1 to 2 atoms): 398 to 596 s each on 8 vCPUs (AMD EPYC).", "single points in VASP, with any trials of other spin states, by r²SCAN+rVV10, HSE06+D3(BJ), 2 runs (1 to 2 atoms): 380 to 462 s each on 8 vCPUs (AMD EPYC).", "single points in VASP, with any trials of other spin states, by r²SCAN+rVV10 (1 atoms): 135 s on 8 vCPUs (AMD EPYC).", "r²SCAN+rVV10 relaxation in VASP, with any trials of other spin states (2 atoms): 500 s on 8 vCPUs (AMD EPYC)."]}